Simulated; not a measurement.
{"formula": "Pt12AgSb3", "space_group": "P4/mmm", "property": "Bader charges", "method": {"name": "r²SCAN, with Bader's analysis of the density", "program": "our DFT code", "known_error": "In our tests on over 100 crystals, our DFT code's and VASP's mean charges of an element differed by 0.01 e in the median, and by about 0.3 e at most, in perchlorates, where our DFT code's match a calculation with all the electrons."}, "notes": ["Sites are numbered by element in the order of the structure's list, and are given only where an element's atoms differ by 0.05 e or more.", "A Bader charge is not an oxidation state: in a salt it's usually smaller, and in an alloy it also counts how the atoms share the space.", "Our own script averages the atoms' charges, and gives any maximum of the density on a bond between two like atoms of a non-metal or metalloid to those atoms.", "Electrons between the atoms, as in an electride, count as an atom's unless the density has a maximum there.", "The values leave out spin–orbit coupling."], "values": {"mean_charges_e": {"Pt": -0.3, "Ag": 0.29, "Sb": 1.08}, "charges_of_unlike_sites_e": {"Pt1": -0.13, "Pt2": -0.34, "Pt3": -0.35, "Pt4": -0.3, "Pt5": -0.29, "Sb1": 1.14, "Sb2": 1.05}, "mean_basin_volumes_Å3": {"Pt": 17.0, "Ag": 13.8, "Sb": 15.0}}, "structure": {"cell": {"a": 4.033, "c": 16.165}, "sites": [["Pt", "1a", 0, 0, 0], ["Pt", "1b", 0, 0, 0.5], ["Pt", "2g", 0, 0, 0.2564], ["Pt", "4i", 0, 0.5, 0.1225], ["Pt", "4i", 0, 0.5, 0.3771], ["Ag", "1c", 0.5, 0.5, 0], ["Sb", "1d", 0.5, 0.5, 0.5], ["Sb", "2h", 0.5, 0.5, 0.2341]], "relaxed_in": "r²SCAN", "starting_structure": "a calculated one from the Alexandria database"}, "ground_state": {"method": "r²SCAN", "program": "our DFT code", "energy_above_hull_meV_per_atom": 66, "magnetic_order": "none"}, "run_times": {"this_property": ["Our DFT code, r²SCAN single point with Bader charges (16 atoms, 864 k-points): 34 s on 16 vCPUs (Intel Xeon)."]}}